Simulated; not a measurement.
{"formula": "Sr3CeS7", "space_group": "Imm2", "property": "refractive index and optical absorption", "method": {"name": "r²SCAN+rVV10 by independent particles, moved to HSE06's gap, without excitons, local fields, phonons or spin–orbit coupling", "program": "dft", "known_error": "In our tests on 54 crystals with direct gaps over 1.2 eV, it missed the refractive index measured below the gap by 3% on average, while Abbe numbers were about a quarter too high, and absorption near the edge was often only half the measured."}, "notes": ["Local fields, which are strong in a molecule or a molecular ion, would lower the index most along its bonds, and can halve the birefringence. r²SCAN+rVV10 misplaces the f levels of Ce, so the transitions from or to them are unreliable.", "The onsets share the error of HSE06's gap. In our three tests on gaps that end in an empty f level, HSE06 without spin–orbit coupling lay 0 to 1.1 eV above the measured optical gap.", "Coordinates of k are in the reciprocal axes of the conventional cell.", "The remaining notes are on the crystal's structure and ground state.", "r²SCAN leaves the 4f electron of trivalent Ce at the Fermi level, which can make an insulator a metal. A partly filled 4f shell has several states in r²SCAN, and a calculation can end in one that is up to 0.1 eV per atom above the lowest.", "The gap in r²SCAN+rVV10 is typically 20 to 30% too narrow, by our tests."], "caution": "Some of these results are doubtful; see the notes after them.", "values": {"refractive_index_at_long_wavelengths": 2.41, "electronic_permittivity": 5.83, "refractive_index_at_589_nm": 2.96, "refractive_index_at_589_nm_by_polarisation": {"along a": 2.82, "along b": 3.06, "along c": 2.99}, "birefringence_at_long_wavelengths": 0.139, "birefringence_at_589_nm": 0.236, "abbe_number": null, "onset_of_direct_absorption_at_1_per_μm_eV": 2.05, "onset_above_band_gap_eV": 0.08, "onset_of_direct_absorption_at_10_per_μm_eV": 2.25, "direct_absorption_at_589_nm_per_μm": 2.5, "efficiency_of_an_ideal_solar_cell_0.5_μm_thick_by_direct_absorption_percent": 20.5}, "structure": {"cell": {"a": 5.426, "b": 11.505, "c": 8.799}, "sites": [["Sr", "2a", 0, 0, 0], ["Sr", "4d", 0, 0.261, 0.2952], ["Ce", "2b", 0, 0.5, 0.9084], ["S", "2a", 0, 0, 0.3452], ["S", "4c", 0.3076, 0, 0.709], ["S", "4d", 0, 0.2638, 0.9494], ["S", "4d", 0, 0.4095, 0.6042]], "relaxed_in": "r²SCAN+rVV10", "starting_structure": "a calculated one, made by putting other elements into a structure from the Materials Project or the Crystallography Open Database and relaxing it with the learned potential PET-OMat"}, "ground_state": {"method": "r²SCAN+rVV10", "program": "dft", "energy_above_hull_meV_per_atom": 3, "magnetic_order": "none"}, "notes_on_the_results": {"notes": ["Every transition is moved up by 0.90 eV, which makes the least direct gap 2.04 eV, as in HSE06. The band gap in HSE06 is 1.97 eV, and without phonons nothing is absorbed between the two.", "The transition across r²SCAN+rVV10's least direct gap, at the zone-boundary point k = (0.5, 0, 0.5), is weak: its Kane energy 2|p|²/m is 0.04 eV, as a mean over polarisations (0.09 along a, 0.00 along b and 0.02 along c). No transition at that point up to 3.0 eV higher has a mean Kane energy of 1 eV.", "Some polarisation reaches 1 per μm at 2.04 eV, and at 2.14 eV all of them do, a spread of 0.11 eV. By axis, it is first reached at 2.04 eV along a, 2.14 eV along b and 2.06 eV along c.", "Up to 9 eV, the mean ε₂, smoothed by 0.1 eV, has peaks of 4.7 at 2.7 eV, 2.5 at 4.3 eV, 7.5 at 7.4 eV and 8.7 at 8.3 eV.", "Light of 589 nm lies above the direct gap, so the index there is the real part of a complex one, which we haven't tested and which can change fast with the wavelength. The mean index rises by 0.0462 from 656 to 486 nm, for an Abbe number of 42.5, which doesn't count, since the crystal absorbs at or near those wavelengths.", "Sunlight (AM1.5G) offers 15.3 mA/cm² above the band gap of 1.97 eV, of which a film 500 nm thick on a mirror, with no reflection at its front, absorbs 13.4 by direct transitions. With only the radiative loss of a perfect absorber with that gap, a film's efficiency would be 20.5%.", "Spin–orbit coupling, which is left out, narrows the least direct gap by 0.14 eV, and may move the onsets by as much.", "The remaining notes are on the crystal's structure and ground state.", "Its Ce comes out tetravalent, with no moment, which is doubtful in a compound without N, O, F or Cl: in our tests Ce was trivalent in all 30 such compounds that had a gap and a measured structure, though most of their formulas ask for that. So the real crystal, if it exists, may have moments on Ce, and then a narrower gap or none, whatever the method's usual error."]}, "run_times": {"this_property": ["HSE06 single point with band energies (11 atoms, 75 k-points, bands at 10 k-points): 4.8 min on 16 vCPUs (Intel Xeon).", "r²SCAN+rVV10 single point with independent-particle optics (11 atoms, 72 k-points, 36-point k-mesh for the optics, 120 bands, k·p interpolation between the k-points): 2.0 min on 4 vCPUs (Intel Xeon).", "r²SCAN+rVV10 single point with independent-particle optics (11 atoms, 72 k-points, 1 k-point for the optics, 44 empty bands): 98 s on 4 vCPUs (Intel Xeon).", "Together these used 90 vCPU-minutes."]}}